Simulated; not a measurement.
{"formula": "YPdSb2", "space_group": "P4/nmm", "property": "orbital make-up of the electronic states", "method": {"name": "r²SCAN, with Löwdin's projections of the states", "program": "our DFT code", "known_error": "In our tests on 61 crystals, our DFT code and VASP agreed within 0.05 eV on a centre and 1 point on a share nine times in ten, but another choice of orbitals often changes a share by 10 to 60% of itself, and typically moves a centre by 0.1 eV, or by 0.3 for an early metal's d and 0.7 for a metal's p."}, "notes": ["Our DFT code projects the states on free atoms' orbitals, made orthogonal by Löwdin's method, and our own script averages over energy, so counts and shares are approximate.", "A shell's centre is the mean energy of the middle 80% of its filled states, over all its element's atoms, and its marks are the means around their 10% and 90% points. Its count includes its share of the bonds, so a formally empty shell has one too.", "Energies are from the Fermi level, and states are counted down to −12 eV, or −17 for Y 4d, Sb 5s and Sb 5p. A shell may have gaps between its marks, so its centre is a mean and needn't be a level. Weight in a distant band can pull a mark far out, and the centre too.", "Densities of states are of both spins, and are converged to about 5%, except beside narrow peaks and in dips. Those at the Fermi level are averaged over about 0.1 eV, so beside a steep edge they take in its tail.", "The rest of the states lies in shells that aren't named, such as most elements' outer s, or in no orbital, as between the atoms. Most metals' empty p shells aren't projected on, so their neighbours' counts and shares take in part of that weight.", "The d shell of Y is wide enough to take in part of the neighbours' states, so its weight in the filled states and at the Fermi level can be too high.", "These states are calculated without spin–orbit coupling, which would split Sb 5p."], "values": {"filled_shells": {"Y 4d": {"electrons_per_atom": 2.1, "centre_eV": -2.67, "lower_mark_eV": null, "upper_mark_eV": -0.4}, "Pd 4d": {"electrons_per_atom": 9.4, "centre_eV": -3.32, "lower_mark_eV": -4.9, "upper_mark_eV": -1.5}, "Sb 5s": {"electrons_per_atom": 1.6, "centre_eV": -9.6, "lower_mark_eV": -11.1, "upper_mark_eV": -4.5}, "Sb 5p": {"electrons_per_atom": 3.5, "centre_eV": -3.19, "lower_mark_eV": -5.8, "upper_mark_eV": -0.8}}, "states_at_the_fermi_level_per_eV_per_atom": 0.54, "mean_states_per_eV_per_atom_in_ranges_from_the_fermi_level": {"−1.5 to 0 eV": 0.55, "−0.3 to 0 eV": 0.6, "0 to 0.3 eV": 0.53, "0 to 1.5 eV": 0.31}, "shares_at_the_fermi_level_percent": {"Sb 5p": 46, "Y 4d": 27, "Pd 4d": 19, "Sb 5s": 3, "the rest": 5}, "states_at_the_fermi_level_per_eV_per_atom_of_its_element": {"Y 4d": 0.57, "Pd 4d": 0.41, "Sb 5s": 0.032, "Sb 5p": 0.5}}, "structure": {"origin_choice": 2, "cell": {"a": 4.426, "c": 9.611}, "sites": [["Y", "2c", 0.25, 0.25, 0.2486], ["Pd", "2a", 0.75, 0.25, 0], ["Sb", "2b", 0.75, 0.25, 0.5], ["Sb", "2c", 0.25, 0.25, 0.8407]], "relaxed_in": "r²SCAN", "starting_structure": "a calculated one from the Alexandria database"}, "ground_state": {"method": "r²SCAN", "program": "our DFT code", "energy_above_hull_meV_per_atom": 73, "magnetic_order": "none"}, "notes_on_the_results": {"notes": ["Part of Y 4d lies far down, among the s bands, which pull its lower mark down to −8.2 eV, so that isn't given as a value.", "Within 1.5 eV of the Fermi level the density of states, per eV and atom and averaged over about 0.1 eV, is highest (0.82) at −0.95 eV. Within 1.5 eV of the Fermi level it is lowest (0.18) at +1.15 eV."]}, "run_times": {"this_property": ["Our DFT code, r²SCAN single point with density of states (8 atoms, 256 k-points, 1,575-point k-mesh for the density of states): 14 s on 16 vCPUs (AMD EPYC)."]}}